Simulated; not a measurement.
{"formula": "Ni12GeB5", "space_group": "Immm", "property": "optical response and colour of a metal", "method": {"name": "r²SCAN", "program": "dft", "known_error": "In our tests on 21 metals, its reflectance near 633 nm missed the measured one by 4 percentage points in the median, but by 19 to 28 in copper, TiN and AuAl₂, and in an earlier test by 38 in VN."}, "notes": ["The spectrum is that of independent particles, without local fields or spin–orbit coupling. The free electrons' damping isn't calculated, but taken as 0.1 eV. The transitions between bands are smeared by 0.1 eV, and their lifetimes, which would smooth peaks and dips, are left out.", "A reflectance is a flat surface's at normal incidence, and the colour is that of its mirror reflection in daylight. They and ε are means over polarisations. The film is free-standing and has that mean ε, and the sunlight is AM1.5G. The sphere is far smaller than the wavelength, and a value for a range is a mean over photon energy.", "The lowest plasmon is taken as the first energy at which ε₁ rises through zero with an ε₂ under 2, or under 5 if that zero is sharp. The strongest peak of energy loss can lie far higher. Over 8 eV ε₁ often grazes zero, so the plasmon can be many eV wide, and another zero could have counted. Its energy hasn't been tested against measurement."], "values": {"unscreened_plasma_energy_of_free_electrons_eV": 2.8, "least_unscreened_plasma_energy_over_polarisations_eV": 2.58, "polarisation_of_plasmon_and_onset": "along b", "lowest_plasmon_eV": 21.44, "interband_onset_eV": null, "reflectance_percent": {"450 nm": 54, "550 nm": 59, "633 nm": 61, "650 nm": 61}, "permittivity_at_633_nm": {"ε1": -6.8, "ε2": 21}, "interband_ε2": {"0.5 eV": 122, "0.75 eV": 78, "1 eV": 45, "1.25 eV": 31, "1.5 eV": 27, "2 eV": 20, "3 eV": 9.6, "5 eV": 7.6}, "plasmonic_quality_−ε1/ε2_at_633_nm": 0.33, "colour_CIELAB": {"L*": 81, "a*": -1, "b*": 4, "C*": 4}, "sunlight_absorbed_by_an_opaque_piece_percent": 36, "daylight_through_a_10_nm_film_percent": 24, "width_of_hyperbolic_range_eV": 0.0, "absorption_of_a_small_sphere_in_water_um2_per_um3": {"400 to 700 nm": 19, "700 to 1350 nm": 4.6}, "mean_interband_ε2_from_800_to_2500_nm": 55}, "structure": {"cell": {"a": 6.628, "b": 6.667, "c": 7.478}, "sites": [["Ni", "8l", 0, 0.1855, 0.2724], ["Ni", "8m", 0.3138, 0, 0.1744], ["Ni", "8n", 0.2158, 0.3175, 0], ["Ge", "2a", 0, 0, 0], ["B", "2c", 0.5, 0.5, 0], ["B", "4h", 0, 0.3459, 0.5], ["B", "4j", 0.5, 0, 0.3809]], "relaxed_in": "r²SCAN", "starting_structure": "a calculated one from the Alexandria database"}, "ground_state": {"method": "r²SCAN", "program": "dft", "energy_above_hull_meV_per_atom": 35, "magnetic_order": "none"}, "notes_on_the_results": {"notes": ["The free electrons' plasma energy is 2.80 eV (2.6 along a, 3.2 along b and 2.6 along c). The plasmon is given for light polarised along b, where the crystal conducts best. That polarisation's ε₁ first rises through zero at 3.41 eV, but with an ε₂ of 6.6 that is too damped to count as a plasmon. The lowest zero that is sharp, or has little loss, is the plasmon at 21.44 eV.", "For light polarised along b, the ε₂ of the transitions between bands is already over 1 at 0.3 eV, the lowest energy that is looked at, so no onset is given. A clear window, in which it stays under 1 just above the plasmon, is looked for only where the plasmon lies under 5 eV.", "At 633 nm, depending on the polarisation, it reflects 58% along a, 58% along b and 66% along c, a contrast of 7 points by the unrounded values.", "The absorption of a small sphere of it in water has no strong, clear peak between 0.5 and 5 eV, but rises to 50 μm² per μm³ by 5 eV. The sphere's plasmon needs ε₁ near −3.5 and a small ε₂.", "From 5.45 eV to 7.87 eV, ε₁ is negative for one polarisation and positive for another, and that is the widest of several such stretches. But to count as hyperbolic it has to be larger in size than ε₂ in both, and no such range is 0.05 eV wide. Within that stretch it comes nearest at 6.40 eV, where ε is −1.7 + 6.3i along a, 2.3 + 6.9i along b and −0.33 + 5.6i along c."]}, "run_times": {"this_property": ["r²SCAN single point with independent-particle optics (18 atoms, 7×7×7 k-mesh, 243 bands, k·p interpolation between the k-points): 4.3 min on 4 vCPUs (AMD EPYC)."]}}